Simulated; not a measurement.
{"formula": "Ti2Rh2BiSb", "space_group": "Pm", "property": "effective masses", "method": {"name": "r²SCAN without spin–orbit coupling or phonons, as the bare bands' conductivity masses, averaged over each edge's carriers at 300 K", "program": "The DFT code and BoltzTraP2 26.3.1", "known_error": "We have no test on the edges of a gap that may lie between d levels, whose masses depend strongly on the functional."}, "notes": ["A carrier's mass is the harmonic mean over directions.", "The distance to the next band is the least at one k-point, among the states within 0.1 eV of the edge.", "Spin–orbit coupling on its heavy atoms can change the masses markedly.", "Coordinates of k are in the reciprocal axes of the conventional cell."], "caution": "The crystal's structure or ground state is in some doubt; see the notes after the results.", "structure": {"cell": {"a": 10.682, "b": 4.357, "c": 10.698, "beta": 109.5}, "sites": [["Ti", "1a", 0, 0, 0], ["Ti", "1a", 0.2458, 0, 0.7508], ["Ti", "1a", 0.4971, 0, 0.5032], ["Ti", "1a", 0.7474, 0, 0.2573], ["Ti", "1b", 0.1227, 0.5, 0.383], ["Ti", "1b", 0.3723, 0.5, 0.1274], ["Ti", "1b", 0.6205, 0.5, 0.8758], ["Ti", "1b", 0.8745, 0.5, 0.6264], ["Rh", "1a", 0.0021, 0, 0.7515], ["Rh", "1a", 0.2455, 0, 0.5073], ["Rh", "1a", 0.5026, 0, 0.2581], ["Rh", "1a", 0.747, 0, 0.002], ["Rh", "1b", 0.1241, 0.5, 0.1217], ["Rh", "1b", 0.368, 0.5, 0.8728], ["Rh", "1b", 0.6168, 0.5, 0.623], ["Rh", "1b", 0.8732, 0.5, 0.3848], ["Bi", "1a", 0.2477, 0, 0.2547], ["Bi", "1a", 0.4964, 0, 0.0033], ["Bi", "1a", 0.7483, 0, 0.7514], ["Bi", "1b", 0.8741, 0.5, 0.1305], ["Sb", "1a", 0.9971, 0, 0.5032], ["Sb", "1b", 0.1224, 0.5, 0.8755], ["Sb", "1b", 0.3715, 0.5, 0.6273], ["Sb", "1b", 0.6227, 0.5, 0.3788]], "relaxed_in": "r²SCAN", "starting_structure": "a calculated one from the Open Quantum Materials Database"}, "values": {"electron_mass_mₑ": 0.85, "electron_masses_by_direction_mₑ": {"at 2° from [101]": 0.79, "across that direction": 0.88}, "electron_density_of_states_mass_mₑ": 1.5, "effective_density_of_conduction_states_at_300_K_per_cm3": 4.4e+19, "conduction_bottom_at": "zone-boundary point k = (0, 0.5, 0)", "distance_to_the_next_conduction_band_eV": 0.01, "hole_mass_mₑ": 0.93, "hole_masses_by_direction_mₑ": {"along b": 0.81, "at 8° from the normal to the bc plane": 0.91, "at 8° from c": 1.1}, "hole_density_of_states_mass_mₑ": 2.4, "effective_density_of_valence_states_at_300_K_per_cm3": 9.1e+19, "valence_top_at": "Γ", "distance_to_the_next_valence_band_eV": 0.0}, "ground_state": {"method": "r²SCAN", "program": "dft", "energy_above_hull_meV_per_atom": 1, "magnetic_order": "none"}, "notes_on_the_results": {"notes": ["The conduction band comes within 0.02 eV of its bottom at Γ too.", "The remaining notes are on the crystal's structure and ground state.", "The ground state's band edges weren't searched for again with spin–orbit coupling, so its gap with that may be too wide.", "Without spin–orbit coupling, a narrow gap in r²SCAN of a compound of Sb, Te, Hg or Tl can be too wide as well as too narrow."]}, "run_times": {"this_property": ["r²SCAN single point with band energies, 6 runs (24 atoms, 48 k-points): from 39 s (bands at 39 k-points) to 4.3 min (bands at 320 k-points) on 16 vCPUs (AMD EPYC), summing to 15 min.", "BoltzTraP2, band interpolation and Boltzmann transport (24 atoms, 20 bands, 799 irreducible k-points): 29 s on 4 vCPUs (AMD EPYC).", "Together these used 4.0 vCPU-hours."]}}